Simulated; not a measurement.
{"formula": "Co2TiSn", "space_group": "Fm-3m", "property": "relaxed structure and ground state", "method": {"name": "r²SCAN+rVV10", "program": "dft", "spin_orbit_shift_from": {"band gap": "r²SCAN+rVV10+SOC", "formation energy": "r²SCAN+rVV10+SOC"}, "in_general": "The crystal is relaxed with density functional theory in a plane-wave PAW code, using r²SCAN+rVV10, with spin. That is r²SCAN, a meta-GGA functional, with the nonlocal rVV10 term for dispersion forces. DFT starts from a learned potential's guess (PET-MAD or PET-OMat) where that lies near the starting structure, and from the starting structure too where the guess goes far. A few collinear magnetic orders are tried wherever a moment survives, and the relaxation keeps the starting symmetry unless such an order lowers it. All this is at 0 K, for perfectly ordered crystals, without zero-point energy, spin–orbit coupling or a Hubbard U.", "caveats": ["r²SCAN puts the magnetic metals Cr, Fe and Co too low in energy beside many of their compounds, so one that has been made can seem unstable, most of all where that element is among its competing phases. In our tests, the formation energies of CoSb, Co₂P, Zr₂Co, HfCo₂, FeGe, FeSi and Cr₃Si lay about 0.1 to 0.2 eV per atom above measured ones, but those of Pt's alloys with Cr or Fe (CrPt₃, FePt, FePt₃ and Fe₃Pt) lay about as far below."]}, "notes": ["r²SCAN puts the magnetic metals Cr, Fe and Co too low in energy beside many of their compounds, so one that has been made can seem unstable, most of all where that element is among its competing phases. In our tests, the formation energies of CoSb, Co₂P, Zr₂Co, HfCo₂, FeGe, FeSi and Cr₃Si lay about 0.1 to 0.2 eV per atom above measured ones, but those of Pt's alloys with Cr or Fe (CrPt₃, FePt, FePt₃ and Fe₃Pt) lay about as far below."], "structure": {"cell": {"a": 6.037}, "sites": [["Co", "8c", 0.25, 0.25, 0.25], ["Ti", "4a", 0, 0, 0], ["Sn", "4b", 0.5, 0.5, 0.5]], "relaxed_in": "r²SCAN+rVV10", "starting_structure": "a measured one from the Crystallography Open Database", "before_relaxation": {"space_group": "Fm-3m", "cell": {"a": 6.076}, "sites": [["Co", "8c", 0.25, 0.25, 0.25], ["Ti", "4a", 0, 0, 0], ["Sn", "4b", 0.5, 0.5, 0.5]]}}, "values": {"volume_Å3_per_atom": 13.75, "density_g_per_cm3": 8.59, "formation_energy_eV_per_atom": -0.404, "cohesive_energy_eV_per_atom": 4.99, "band_gap_eV": 0.0, "formation_energy_with_spin_orbit_eV_per_atom": -0.402, "band_gap_with_spin_orbit_eV": 0.0, "magnetic_order": "ferromagnetic", "net_spin_moment_μB_per_formula_unit": 2.0, "largest_atomic_spin_moment_μB": 1.24}, "measured": ["Measured at an unlisted temperature: a = 6.076 Å (Journal of Magnetism and Magnetic Materials 30, 374, 1983; COD 1525529). The relaxed volume is 1.9% smaller."], "notes_on_the_results": {"notes": ["Relaxed Co₂TiSn: space group Fm-3m, 4 atoms in the primitive cell, 13.75 Å³ per atom, 8.59 g/cm³", "Neighbours: Co has 4 Ti at 2.61 Å, 4 Sn at 2.61 Å and 6 Co at 3.02 Å. Ti has 8 Co at 2.61 Å and 6 Sn at 3.02 Å. Sn has 8 Co at 2.61 Å and 6 Ti at 3.02 Å.", "Formation energy: −0.404 eV per atom, from ferromagnetic fcc Co (space group Fm-3m, lower in r²SCAN+rVV10 than its usual form), ω-Ti (space group P6/mmm, lower in r²SCAN+rVV10 than its usual form) and grey Sn (space group Fd-3m).", "Magnetism: ferromagnetic, with a net moment of 2.00 μB per formula unit (μ₀M = 0.424 T). The moments within atomic spheres, whose radii are about 0.4 of each atom's shortest bond and so grow with it, are Co 1.24, Ti −0.22 μB.", "This is the lowest state found from eight collinear starts. On the structure relaxed from parallel spins, rougher runs with fewer k-points give the states these energies in meV per Co, by the share of Co–Co pairs that are opposed: parallel, 0; 1/6 at 3.02 Å, +61; 1/3 at 3.02 Å, +126; half at 3.02 Å, +138; all at 3.02 Å (0.9 μB on Co), +354. With each relaxed and with the full k-points, the best other state of short period lies 124 meV per Co higher. An order that turns over less often, as with two layers up and two down, or unevenly, as with one spin in four, lies closer to parallel spins, at +61 meV per Co in the rougher runs, but isn't counted as the best other state. The list leaves out further states, from +164 up.", "Band gap (r²SCAN+rVV10): none, so it is a metal. Its electrons could fill whole bands, but these overlap the next by at least 0.89 eV. The density of states at the Fermi level, averaged over about 0.1 eV, is 0.21 per eV per atom. Its spin polarisation is 100%, in favour of the majority spin. It is a half-metal: the minority spin has a gap of 1.12 eV, with the Fermi level 0.27 eV above the gap's lower edge.", "In r²SCAN+rVV10 it is a metal with spin–orbit coupling and without it. The coupling hardly changes the density of states at the Fermi level.", "Spin moments in μB with the coupling (and without it, on the same k-mesh), started from the ground state's own along c: Co 1.24 (1.24), Ti 0.21 (0.21), net 2.00 (2.00) per formula unit. Orbital moments aren't counted.", "In r²SCAN+rVV10 the coupling raises the formation energy by 0.002 eV per atom, to −0.402."]}, "run_times": {"this_calculation": ["r²SCAN+rVV10 single point, 8 runs: from 3 s (4 atoms, 6×6×6 k-mesh, spin-polarised) to 13 s (16 atoms, 128 k-points, spin-polarised, light settings) on 4 vCPUs (AMD EPYC), summing to 49 s.", "r²SCAN+rVV10 single point, 2 runs (8 atoms, spin-polarised): 7 s (768 k-points) and 15 s (864 k-points) on 16 vCPUs.", "r²SCAN+rVV10 relaxation (4 atoms, 9×9×9 k-mesh, spin-polarised, 5 steps): 6 s on 4 vCPUs (AMD EPYC).", "r²SCAN+rVV10 relaxation, 4 runs (spin-polarised): from 16 s (8 atoms, 360 k-points, 4 steps) to 23 s (8 atoms, 768 k-points, 5 steps) on 16 vCPUs (Intel Xeon), summing to 78 s.", "r²SCAN+rVV10 single point (4 atoms, 8×8×8 k-mesh, spin-polarised, light settings): 5 s on 4 vCPUs (AMD EPYC).", "r²SCAN+rVV10 single point with band energies, 3 runs (4 atoms, 16×16×16 k-mesh, spin-polarised): from 7 s (bands at 6 k-points) to 10 s (bands at 132 k-points) on 4 vCPUs (AMD EPYC), summing to 25 s.", "r²SCAN+rVV10 single point with density of states (4 atoms, 14×14×14 k-mesh, spin-polarised): 7 s on 4 vCPUs (AMD EPYC).", "r²SCAN+rVV10+SOC single point with density of states (4 atoms, 14×14×14 k-mesh): 56 s on 16 vCPUs (AMD EPYC).", "Together these used 48 vCPU-minutes."]}}